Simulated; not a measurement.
{"formula": "Hg3CdS4", "space_group": "I-42m", "property": "core-level binding energy in X-ray photoemission", "of": {"line": "S 2p3/2"}, "method": {"name": "HSE06 without the valence electrons' spin–orbit coupling, with a core electron taken out of one atom in a supercell of 64 atoms, and the valence electrons relaxed (ΔSCF)", "program": "dft", "known_error": "In our tests without moments, this calculation in HSE06 missed 25 measured lines of B to Ti by 0.45 eV on average, mostly on the low side."}, "notes": ["The hole leaves the supercell charged. The DFT code adds 0.18 eV for its periodic images, with the electrons' permittivity of 9.5 to 9.6 that it gives in r²SCAN.", "Counted from the valence band's top, an energy tells as much of that top as of the atom's charge, and a spectrum that is counted from the Fermi level would lie higher.", "The energies are the calculation's own, with no measured line to set their scale. In the supercell, the DFT code's search for a lower state of the electrons was off. Satellites, vibrations and surfaces are left out.", "The remaining notes are on the crystal's structure and ground state.", "The ground state's two gaps alone don't show whether spin–orbit coupling has inverted the bands."], "caution": "The crystal's structure or ground state is in some doubt; see the notes after the results.", "structure": {"cell": {"a": 5.883, "c": 11.767}, "sites": [["Hg", "2a", 0, 0, 0], ["Hg", "4d", 0, 0.5, 0.25], ["Cd", "2b", 0, 0, 0.5], ["S", "8i", 0.2484, 0.2484, 0.3758]], "relaxed_in": "r²SCAN+rVV10", "starting_structure": "a calculated one from the Alexandria database"}, "values": {"binding_energy_from_the_valence_band_top_eV": 160.3, "counted_from": "the valence band's top"}, "ground_state": {"method": "r²SCAN+rVV10", "program": "dft", "energy_above_hull_meV_per_atom": 35, "magnetic_order": "none"}, "notes_on_the_results": {"notes": ["The same calculation in plain r²SCAN gives 162.69 eV. Part of that difference is the core's own, and alike in all of the element's crystals.", "The remaining notes are on the crystal's structure and ground state.", "In r²SCAN+rVV10, a gap as narrow as this crystal's is often half the real one, or less."]}, "run_times": {"this_property": ["HSE06 single point (8 atoms, 72 k-points): 23 s on 16 vCPUs (AMD EPYC).", "r²SCAN DFPT permittivity and Born charges with their ground state (8 atoms, 147 k-points, 9×9×9 k-mesh for the density and further k-points of its own for the field's response): 63 s on 16 vCPUs (AMD EPYC).", "pydefect, image-charge correction: 2 s on 4 vCPUs (Intel Xeon).", "HSE06 ΔSCF core-level binding energy from a ground state and a spin-polarised core-hole run (64 atoms, 9 k-points): 54 min on 32 vCPUs (Intel Xeon).", "r²SCAN+rVV10 single point (8 atoms, 72 k-points): 5 s on 4 vCPUs (AMD EPYC).", "r²SCAN single point (8 atoms, 72 k-points): 10 s on 4 vCPUs (AMD EPYC).", "r²SCAN ΔSCF core-level binding energy from a ground state and a spin-polarised core-hole run (64 atoms, 9 k-points): 3.6 min on 16 vCPUs (AMD EPYC).", "Together these used 30 vCPU-hours."]}}